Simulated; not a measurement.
{"formula": "TiTa3(PO4)6", "space_group": "P1", "property": "orbital make-up of the electronic states", "method": {"name": "r²SCAN+U (U = 1.4 eV on Ti), with Löwdin's projections of the states", "program": "our DFT code", "known_error": "In our tests on eleven compounds of Cr to Ni, VASP's U, which acts on other orbitals than our DFT code's, gave the d states 1 to 9 points more of the valence edge, in one made the lowest empty state another band's, and moved the d states' centre up by up to 0.4 eV and the anion's p down by up to 0.6 in the five where those were compared, while another choice of orbitals often changes a share by 10 to 60% of itself."}, "notes": ["Our DFT code projects the states on free atoms' orbitals, made orthogonal by Löwdin's method, and our own script averages over energy, so counts and shares are approximate.", "A shell's centre is the mean energy of the middle 80% of its filled states, over all its element's atoms, and its marks are the means around their 10% and 90% points. Its count includes its share of the bonds, so a formally empty shell has one too.", "Energies are from the valence-band top, and states are counted down to −12 eV. A shell may have gaps between its marks, so its centre is a mean and needn't be a level. Weight in a distant band can pull a mark far out, and the centre too.", "The U lowers the filled states of the shell that it acts on and raises the empty ones, so these figures depend on its size.", "The shares of the highest filled and the lowest empty state are means over any states that are degenerate with them. Those within 0.3 eV can differ, since a flatter band nearby can outweigh that state.", "The rest of the states lies in shells that aren't named, such as most elements' outer s, or in no orbital, as between the atoms. Most metals' empty p shells aren't projected on, so their neighbours' counts and shares take in part of that weight.", "These states are calculated without spin–orbit coupling, which would split Ta 5d.", "The remaining notes are on the crystal's structure and ground state.", "r²SCAN+U can choose the wrong magnetic order, or give one to a crystal that really has none.", "A U can give moments to a compound with one d electron that really has none, as it does the metal SrVO₃, and VO₂, whose ions really pair.", "With a U, an order of the d orbitals can distort a crystal far more than it really does."], "caution": "Some of these results are doubtful; see the notes after them.", "structure": {"cell": {"a": 8.674, "b": 8.681, "c": 8.935, "alpha": 90.17, "beta": 118.78, "gamma": 119.96}, "sites": [["Ti", "1a", 0, 0, 0], ["Ta", "1a", 0.0007, 0.4995, 0.4998], ["Ta", "1a", 0.5689, 0.2837, 0.852], ["Ta", "1a", 0.5692, 0.7844, 0.3498], ["P", "1a", 0.0673, 0.3935, 0.1716], ["P", "1a", 0.0683, 0.1753, 0.6795], ["P", "1a", 0.5015, 0.1079, 0.1752], ["P", "1a", 0.5064, 0.8913, 0.6811], ["P", "1a", 0.7836, 0.6737, 0.1735], ["P", "1a", 0.7883, 0.6131, 0.6794], ["O", "1a", 0.0561, 0.1583, 0.8396], ["O", "1a", 0.0558, 0.217, 0.1468], ["O", "1a", 0.0721, 0.4373, 0.341], ["O", "1a", 0.0899, 0.3568, 0.6435], ["O", "1a", 0.2667, 0.1903, 0.7069], ["O", "1a", 0.2746, 0.5639, 0.2001], ["O", "1a", 0.287, 0.7307, 0.6411], ["O", "1a", 0.3152, 0.0958, 0.1545], ["O", "1a", 0.4932, 0.928, 0.2], ["O", "1a", 0.5054, 0.8605, 0.5104], ["O", "1a", 0.5178, 0.0742, 0.7072], ["O", "1a", 0.5211, 0.1376, 0.0129], ["O", "1a", 0.6301, 0.4939, 0.01], ["O", "1a", 0.633, 0.4415, 0.706], ["O", "1a", 0.6399, 0.7109, 0.1994], ["O", "1a", 0.6502, 0.6402, 0.5069], ["O", "1a", 0.6803, 0.8964, 0.844], ["O", "1a", 0.7116, 0.2695, 0.3456], ["O", "1a", 0.8701, 0.0081, 0.5071], ["O", "1a", 0.8778, 0.3835, 0.0092], ["O", "1a", 0.9014, 0.6303, 0.3424], ["O", "1a", 0.917, 0.5592, 0.6466], ["O", "1a", 0.9397, 0.7852, 0.8403], ["O", "1a", 0.9412, 0.837, 0.1536]], "relaxed_in": "r²SCAN+U (U = 1.4 eV on Ti)", "starting_structure": "a guess, made by putting other elements into another crystal's structure, and relaxing or resizing it with learned potentials"}, "values": {"filled_shells": {"Ti 3d": {"electrons_per_atom": 2.0, "centre_eV": -3.57, "lower_mark_eV": -8.4, "upper_mark_eV": 0.0}, "Ta 5d": {"electrons_per_atom": 2.2, "centre_eV": -7.5, "lower_mark_eV": -10.8, "upper_mark_eV": -4.9}, "P 3p": {"electrons_per_atom": 1.0, "centre_eV": -8.23, "lower_mark_eV": -10.1, "upper_mark_eV": -5.2}, "O 2p": {"electrons_per_atom": 4.9, "centre_eV": -5.92, "lower_mark_eV": -9.5, "upper_mark_eV": -3.5}}, "shares_within_0.3_eV_of_the_valence_band_top_percent": {"Ti 3d": 81, "O 2p": 13, "P 3p": 2, "Ta 5d": 1, "the rest": 2}, "shares_within_0.3_eV_of_the_conduction_band_bottom_percent": {"Ta 5d": 69, "O 2p": 17, "P 3p": 6, "Ti 3d": 1, "the rest": 6}, "shares_of_the_highest_filled_state_percent": {"Ti 3d": 81, "O 2p": 14, "P 3p": 2, "Ta 5d": 1, "the rest": 2}, "shares_of_the_lowest_empty_state_percent": {"Ta 5d": 71, "O 2p": 15, "P 3p": 7, "the rest": 7}, "other_spins_edge_below_the_valence_band_top_eV": 3.09, "other_spins_edge_above_the_conduction_band_bottom_eV": 0.01, "top_and_bottom_have_opposite_spins": false}, "ground_state": {"method": "r²SCAN+U", "program": "our DFT code", "energy_above_hull_meV_per_atom": 0, "magnetic_order": "ferromagnetic", "kind_of_order_is_decided_in_this_method": false}, "notes_on_the_results": {"notes": ["What a shell has below the lowest energy that is counted, as in the 2s bands of N, O and F, is left out, so its count can be short. That limit may run through a band here, so the marks and centres of P 3p may depend on it.", "The remaining notes are on the crystal's structure and ground state.", "The crystal's structure is within 0.1 Å of space group R3.", "The crystal's relaxation began in space group R3 with 34 atoms in the primitive cell, and didn't keep that symmetry.", "The magnetic order is undecided, since the lowest states are too close to rank with confidence. The spins lie 8.7 Å or more apart and hardly couple, so they would be paramagnetic at all but the lowest temperatures.", "The electrons with a U may settle in several states, and this is the lowest that a search found in this cell."]}, "run_times": {"this_property": ["Our DFT code, r²SCAN+U single point with density of states (34 atoms, 4×4×4 k-mesh, 576-point k-mesh for the density of states, spin-polarised): 9.4 min on 16 vCPUs (AMD EPYC)."]}}